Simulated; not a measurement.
{"formula": "Ti2Nb3Mo2", "space_group": "C2/m", "property": "electric field gradients and quadrupole couplings", "method": {"name": "r²SCAN", "program": "dft", "known_error": "In our tests on 74 crystals, 83 quadrupole couplings of various elements lay typically 10% from the measured ones, and within 25% four times in five, though small ones can be far off."}, "notes": ["The gradients are for atoms at rest. Vzz is the tensor's principal value of largest size. A coupling is the size of eQVzz/h, for the isotope's tabulated quadrupole moment Q (Stone, IAEA, INDC(NDS)-0833, 2021). A site's number counts its element's sites in the structure's order."], "caution": "Some of these results are doubtful; see the notes after them.", "values": {"sites": {"Ti": {"Vzz_1e21_V_per_m2": -0.63, "asymmetry": 0.37, "isotope": "49Ti", "quadrupole_coupling_size_MHz": 3.77, "highest_NQR_line_MHz": 0.797}, "Nb1": {"Vzz_1e21_V_per_m2": -4.64, "asymmetry": 0.27, "Vzz_axis": "at 36° to its shortest bond (to Mo)", "isotope": "93Nb", "quadrupole_coupling_size_MHz": 35.9, "highest_NQR_line_MHz": 5.94}, "Nb2": {"Vzz_1e21_V_per_m2": 3.91, "asymmetry": 0.73, "Vzz_axis": "at 36° to its shortest bond (to Nb)", "isotope": "93Nb", "quadrupole_coupling_size_MHz": 30.3, "highest_NQR_line_MHz": 4.82}, "Mo": {"Vzz_1e21_V_per_m2": 4.28, "asymmetry": 0.32, "isotope": "95Mo", "quadrupole_coupling_size_MHz": 2.28, "highest_NQR_line_MHz": 0.671}}}, "structure": {"cell": {"a": 10.118, "b": 3.237, "c": 7.352, "beta": 100.44}, "sites": [["Ti", "4i", 0.4194, 0, 0.2908], ["Nb", "2a", 0, 0, 0], ["Nb", "4i", 0.1472, 0, 0.4146], ["Mo", "4i", 0.286, 0, 0.8663]], "relaxed_in": "r²SCAN", "starting_structure": "a calculated one from the Alexandria database"}, "ground_state": {"method": "r²SCAN", "program": "dft", "energy_above_hull_meV_per_atom": 46, "magnetic_order": "none"}, "notes_on_the_results": {"notes": ["By Löwdin's projections, Nb1's d orbitals hold 4.35 electrons, and dxy + dx²−y² − (dxz + dyz)/2 − dz² is −0.07, with z along the axis of Vzz; Nb2's d orbitals hold 4.46 electrons, and dxy + dx²−y² − (dxz + dyz)/2 − dz² is −0.07, with z along the axis of Vzz. These counts move charge from anions to cations, so they compare only between sites with like neighbours, and to about 0.03 electron. A positive imbalance makes Vzz more positive, but uneven p orbitals, which aren't counted, often outweigh it.", "At Ti and Mo, a coarser mesh of k-points may change the gradient by up to a quarter, or by 0.04 × 10²¹ V/m² where it is small."]}, "run_times": {"this_property": ["r²SCAN single point with electric field gradients, 2 runs (7 atoms): 17 s (1,600 k-points) and 31 s (3,750 k-points) on 16 vCPUs (AMD EPYC).", "r²SCAN single point (7 atoms, 768 k-points): 12 s on 16 vCPUs (AMD EPYC).", "Together these used 16 vCPU-minutes."]}}